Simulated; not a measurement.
{"formula": "Rb2CeI4Br2", "space_group": "C2/m", "property": "relaxed structure and formation energy", "method": {"name": "r²SCAN+rVV10", "program": "dft", "known_error": "On compounds with a large volume per atom in our tests, it missed measured formation enthalpies by 0.06 eV per atom and volumes by 1.7% on average. Its competing phases and elements may have used any of our builds. Put on one zero, their energies agreed within 0.13 meV per atom in nine of ten, but about one magnetic run in fifty ended in another state."}, "notes": ["A learned potential took the relaxation's first steps, and DFT finished it. No distortion of lower symmetry was looked for, except any that an order of spins or orbitals brings, so the crystal may be unstable against one.", "The values with spin–orbit coupling rest on a further run, with no atom moved. All the others leave it out.", "The hull is built from a list of measured and predicted phases of these elements, in the same method. Most of those were relaxed by a learned potential and then loosely by DFT, which in a few left the potential's cell as it was.", "The formation energy is relative to bcc Rb, fcc Ce, solid I₂ and solid Br₂.", "Our list of phases has no other structure of this formula, so none was compared.", "r²SCAN leaves the 4f electron of trivalent Ce at the Fermi level, which can make an insulator a metal. A partly filled 4f shell has several states in r²SCAN, and a calculation can end in one that is up to 0.1 eV per atom above the lowest."], "caution": "Some of these results are doubtful; see the notes after them.", "structure": {"cell": {"a": 13.415, "b": 8.266, "c": 6.693, "beta": 97.9}, "sites": [["Rb", "4i", 0.3449, 0, 0.7208], ["Ce", "2a", 0, 0, 0], ["I", "8j", 0.104, 0.2597, 0.7871], ["Br", "4i", 0.157, 0, 0.3096]], "relaxed_in": "r²SCAN+rVV10", "before_relaxation": {"source": "a calculated one from the Alexandria database", "space_group": "C2/m", "cell": {"a": 13.903, "b": 8.433, "c": 7.174, "beta": 101.72}, "sites": [["Rb", "4i", 0.3309, 0, 0.7439], ["Ce", "2a", 0, 0, 0], ["I", "8j", 0.0939, 0.2556, 0.7975], ["Br", "4i", 0.163, 0, 0.2989]]}}, "values": {"formation_energy_eV_per_atom": -1.64, "energy_above_hull_meV_per_atom": 48, "cohesive_energy_eV_per_atom": 3.28, "band_gap_eV": 0.97, "gap_is_direct": true, "least_direct_gap_eV": 0.97, "density_g_per_cm3": 4.42, "volume_Å3_per_atom": 40.84, "magnetic_order": "none", "formation_energy_with_spin_orbit_eV_per_atom": -1.637, "band_gap_with_spin_orbit_eV": 0.87, "least_direct_gap_with_spin_orbit_eV": 0.87, "dimensions_of_bonding": 3, "is_polar": false, "nearest_neighbours_Å": {"Ce–Br": 2.74, "Ce–I": 3.02, "Rb–Br": 3.47}, "neighbours": {"Rb": "3 Br (1 at 3.47 and 2 at 4.14 Å) and 8 I at 3.83 to 4.08 Å [1 more Br at 4.96 Å]", "Ce": "2 Br at 2.74 Å (180° apart) and 4 I at 3.02 Å [CeBr₂I₄ octahedron]", "I": "1 Ce at 3.02 Å and 4 Rb at 3.83 to 4.08 Å", "Br": "1 Ce at 2.74 Å and 3 Rb (1 at 3.47 and 2 at 4.14 Å)"}, "lowest_mixture_of_other_formulas": [{"formula": "Rb2CeI5", "space_group": "Pnma", "share_of_atoms": 0.444, "formation_energy_eV_per_atom": -1.73, "structure_is_from": "the Materials Project"}, {"formula": "RbI3", "space_group": "Pnma", "share_of_atoms": 0.222, "formation_energy_eV_per_atom": -0.905, "structure_is_from": "the Materials Project"}, {"formula": "Rb2CeBr5", "space_group": "Pnma", "share_of_atoms": 0.222, "formation_energy_eV_per_atom": -2.143, "structure_is_from": "the Materials Project"}, {"formula": "CeBr3", "space_group": "P6_3/m", "share_of_atoms": 0.111, "formation_energy_eV_per_atom": -2.185, "structure_is_from": "the Materials Project"}], "energy_above_that_mixture_meV_per_atom": 48}, "notes_on_the_results": {"notes": ["No moments survive from a start with parallel spins.", "The band gap is direct, at Γ. The conduction bands are as low at the zone-boundary point k = (0, 0, 0.5), to within 0.01 eV. Here k is in the reciprocal axes of the conventional cell.", "At its size, the gap in r²SCAN+rVV10 is typically 20 to 40% too narrow, by our tests, and can be under half the real one.", "Its Ce comes out tetravalent, with no moment, which is doubtful in a compound without N, O, F or Cl: in our tests Ce was trivalent in all 30 such compounds that had a gap and a measured structure, though most of their formulas ask for that. So the real crystal, if it exists, may have moments on Ce, and then a narrower gap or none, whatever the method's usual error."]}, "run_times": {"relaxation_and_ground_state": ["The learned potential PET-MAD, first guess at the structure, which DFT may not use (9 atoms): 15 s on 4 vCPUs (Intel Xeon).", "r²SCAN+rVV10 single point, 2 runs (9 atoms): 14 s (32 k-points) and 23 s (30 k-points, spin-polarised) on 4 vCPUs (Intel Xeon).", "r²SCAN+rVV10 single point (9 atoms, 144 k-points): 11 s on 16 vCPUs (Intel Xeon).", "r²SCAN+rVV10 relaxation, 2 runs (9 atoms): 14 s (120 k-points, 2 steps) and 23 s (50 k-points, 7 steps) on 16 vCPUs (Intel Xeon).", "r²SCAN+rVV10 single point with band energies (9 atoms, 72 k-points, bands at 103 k-points): 29 s on 16 vCPUs (Intel Xeon).", "r²SCAN+rVV10 single point with band energies (9 atoms, 72 k-points, bands at 15 k-points): 24 s on 4 vCPUs (Intel Xeon).", "r²SCAN+rVV10+SOC single point with band energies (9 atoms, 32 k-points, bands at 12 k-points): 15 s on 16 vCPUs (Intel Xeon).", "Together these used 30 vCPU-minutes."]}}